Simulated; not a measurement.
{"formula": "La2IrS5", "space_group": "Pbam", "property": "electric field gradients and quadrupole couplings", "method": {"name": "r²SCAN", "program": "dft", "known_error": "These runs use the DFT code's usual PAW data, as the ground state did."}, "notes": ["The gradients are for atoms at rest. Vzz is the tensor's principal value of largest size. A coupling is the size of eQVzz/h, for the isotope's tabulated quadrupole moment Q (Stone, IAEA, INDC(NDS)-0833, 2021). A site's number counts its element's sites in the structure's order.", "Spin–orbit coupling is left out, which can move the gradients at and beside Ir. In our tests it moved some heavy elements' by next to nothing, and Bi's in Bi₂Se₃ by over half.", "The gradients are those of the magnetic state, whose order, uneven filling of the orbitals or slight distortion can give a site a gradient or an asymmetry that the structure's symmetry forbids. Where it makes a site's atoms differ, the largest is given. An NQR line leaves out the hyperfine field of that order, which would split it.", "The gradient at Ir depends on how its open d shell is filled, which spin–orbit coupling, left out here, can change. In our tests on four salts of Fe with nearly degenerate d orbitals, the splittings were mostly 1.6 to 3 times too large."], "caution": "Some of these results are doubtful; see the notes after them.", "values": {"sites": {"La": {"Vzz_1e21_V_per_m2": 4.82, "asymmetry": 0.68, "isotope": "139La", "quadrupole_coupling_size_MHz": 24.0, "highest_NQR_line_MHz": 4.89}, "Ir": {"Vzz_1e21_V_per_m2": -5.38, "asymmetry": 0.36, "Vzz_axis": "along c", "isotope": "191Ir", "quadrupole_coupling_size_MHz": 106, "highest_NQR_line_MHz": 54.2}, "S1": {"Vzz_1e21_V_per_m2": -1.45, "asymmetry": 0.38, "isotope": "33S", "quadrupole_coupling_size_MHz": 2.43, "highest_NQR_line_MHz": 1.24}, "S2": {"Vzz_1e21_V_per_m2": -8.42, "asymmetry": 0.36, "isotope": "33S", "quadrupole_coupling_size_MHz": 14.1, "highest_NQR_line_MHz": 7.22}, "S3": {"Vzz_1e21_V_per_m2": 7.68, "asymmetry": 0.35, "isotope": "33S", "quadrupole_coupling_size_MHz": 12.9, "highest_NQR_line_MHz": 6.57}}}, "structure": {"cell": {"a": 7.984, "b": 11.037, "c": 3.886}, "sites": [["La", "4g", 0.1027, 0.3275, 0], ["Ir", "2b", 0, 0, 0.5], ["S", "2d", 0, 0.5, 0.5], ["S", "4g", 0.1685, 0.0523, 0], ["S", "4h", 0.1171, 0.7994, 0.5]], "relaxed_in": "r²SCAN", "starting_structure": "a calculated one from the Open Quantum Materials Database"}, "ground_state": {"method": "r²SCAN", "program": "dft", "energy_above_hull_meV_per_atom": 103, "magnetic_order": "ferromagnetic", "kind_of_order_is_decided_in_this_method": false}, "notes_on_the_results": {"notes": ["By Löwdin's projections in the DFT code, Ir's d orbitals hold 7.73 electrons, and dxy + dx²−y² − (dxz + dyz)/2 − dz² is +0.13, with z along the axis of Vzz. These counts move charge from anions to cations, so they compare only between sites with like neighbours, and to about 0.03 electron. A positive imbalance makes Vzz more positive, but uneven p orbitals, which aren't counted, often outweigh it.", "The gradient at Ir is less sure than the known error says.", "At La, S1, S2 and S3, a coarser mesh of k-points may change the gradient by up to a quarter, or by 0.04 × 10²¹ V/m² where it is small.", "The remaining notes are on the crystal's structure and ground state.", "The magnetic order is undecided, since the lowest states are too close to rank with confidence. DFT often gives a metal weak moments that the real one lacks, so this one's may not be real.", "Spin–orbit coupling takes the ground state's density of states at the Fermi level from 0.41 to 0.60 per eV per atom. So large a change may come from a sharp peak, and is then unreliable.", "Spin–orbit coupling takes the ground state's largest spin moment from 0.29 to 0.12 μB."]}, "run_times": {"this_property": ["r²SCAN single point with electric field gradients (16 atoms, 560 k-points, spin-polarised): 2.2 min on 16 vCPUs (Intel Xeon).", "r²SCAN single point with electric field gradients on a coarser k-mesh as a check (16 atoms, 270 k-points, spin-polarised): 2.5 min on 4 vCPUs (Intel Xeon).", "r²SCAN single point (16 atoms, 324 k-points, spin-polarised): 2.0 min on 16 vCPUs (Intel Xeon).", "Together these used 77 vCPU-minutes."]}}